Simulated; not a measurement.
{"formula": "Sr3IrO6", "space_group": "R-3", "property": "dielectric response", "method": {"name": "r²SCAN finite displacements for the vibrations and the Born charges, by forces and Berry phases, and HSE06 perturbation theory for the electronic permittivity, at 0 K, in its magnetic order", "program": "dft", "known_error": "In our tests of this method on magnetic insulators in which HSE06 gave a value, most of them with a U, the electronic permittivity was typically 5% from the measured one (12 crystals, whose mean errors reached 10%), and the static one typically 7% (15, many measured at room temperature, whose mean errors reached 21%), but no tested crystal had a moment on a 4d or 5d metal."}, "notes": ["Perturbation theory here doesn't take r²SCAN with spin, so the electronic permittivity is HSE06's, on the same structure.", "The indices and the reflectance, at normal incidence, hold well below the gap and above the vibrations, and the polarisability is by Clausius and Mossotti's relation. A single permittivity is a mean over directions, and the single index and the reflectance follow from the mean electronic permittivity. The principal indices are listed lowest first, and the birefringence is their spread.", "Tensors have x along a and y in the plane of a and b, and a Born tensor is that of the atom at its site's listed position, with a row for each direction of the field. An element's sites are numbered in the structure's order.", "The listed frequencies are harmonic, at Γ and transverse, with each degenerate set given once. Stability away from Γ wasn't calculated.", "The values leave out spin–orbit coupling.", "The remaining notes are on the crystal's structure and ground state.", "With spin–orbit coupling a gap in r²SCAN is usually too narrow, so it needn't be nearer the real one than the gap without.", "The magnetic orders were compared without spin–orbit coupling, which is strong on Ir, and can change which is lowest.", "r²SCAN can choose the wrong magnetic order, or give one to a crystal that really has none."], "caution": "Some of these results are doubtful; see the notes after them.", "values": {"static_permittivity": 11.6, "electronic_permittivity": 4.14, "ionic_permittivity": 7.51, "refractive_index": 2.03, "principal_refractive_indices": [1.985, 2.058, 2.058], "birefringence": 0.073, "reflectance_below_the_gap": 0.116, "electronic_polarisability_Å3_per_formula_unit": 19.4, "static_permittivity_tensor": [[12.0, 0, 0], [0, 12.0, 0], [0, 0, 10.9]], "electronic_permittivity_tensor": [[4.24, 0, 0], [0, 4.24, 0], [0, 0, 3.94]], "born_charges_e": [{"site": "Sr", "mean": 2.61, "tensor": [[2.32, -0.14, -0.19], [-0.1, 3.02, -0.12], [-0.5, 0.15, 2.5]]}, {"site": "Ir1", "mean": 5.88, "tensor": [[5.63, 0.12, 0], [-0.12, 5.63, 0], [0, 0, 6.37]]}, {"site": "Ir2", "mean": 6.05, "tensor": [[6.63, 0.11, 0], [-0.11, 6.63, 0], [0, 0, 4.91]]}, {"site": "O1", "mean": -2.29, "tensor": [[-1.81, 0.46, -0.46], [0.51, -2.86, 1.06], [-0.51, 1.15, -2.2]]}, {"site": "O2", "mean": -2.31, "tensor": [[-1.67, 0.59, -0.4], [0.57, -3.08, 1.08], [-0.3, 0.98, -2.18]]}], "infrared_active_frequencies_cm-1": [86, 91, 115, 131, 164, 171, 184, 190, 299, 321, 330, 352, 364, 377, 391, 423, 527, 533, 544, 566], "permittivity_that_each_adds": [0.1, 0.06, 0.12, 0.0, 0.64, 1.47, 0.83, 0.41, 0.01, 0.02, 0.01, 0.46, 0.06, 1.5, 0.07, 0.06, 0.1, 0.93, 0.47, 0.19], "other_optical_frequencies_cm-1": [118, 122, 130, 149, 175, 184, 215, 230, 231, 292, 372, 381, 387, 423, 527, 581, 683, 703], "highest_polar_longitudinal_frequency_cm-1": 678}, "structure": {"cell": {"a": 9.841, "c": 11.389}, "sites": [["Sr", "18f", 0.0409, 0.27, 0.2039], ["Ir", "3a", 0, 0, 0], ["Ir", "3b", 0, 0, 0.5], ["O", "18f", 0.0261, 0.1724, 0.9014], ["O", "18f", 0.0255, 0.1768, 0.4059]], "relaxed_in": "r²SCAN", "starting_structure": "a calculated one from the Alexandria database"}, "ground_state": {"method": "r²SCAN", "program": "dft", "energy_above_hull_meV_per_atom": 38, "magnetic_order": "ferrimagnetic"}, "notes_on_the_results": {"notes": ["Of the 7.51 that the ions add to the mean permittivity, 1.50 comes from the vibration at 377 cm⁻¹ (kinetic energy 78% O and 20% Ir), 1.47 from that at 171 cm⁻¹ (65% Sr, 22% Ir and 13% O) and 0.93 from that at 533 cm⁻¹ (93% O). The lowest vibration that adds 0.1 or more is at 115 cm⁻¹ (61% Sr and 29% Ir), and adds 0.12. The polar vibrations' mean frequency, weighted by what each adds and taken over inverse squares, is 224 cm⁻¹. That leaves out those under 91 cm⁻¹, which together add only 0.10.", "The lowest optical vibration's kinetic energy is 44% Ir, 42% Sr and 14% O, and the highest one's 100% O.", "Where the gap without exact exchange is narrow or closed, as it is here, HSE06's electronic permittivity can be far off.", "The structure's symmetry forbids piezoelectricity.", "For comparison, the crystal was relaxed again and calculated wholly in PBEsol, with a U of 2.5 eV on Ir. Its volume there is 1.8% smaller. Its gap on the k-mesh is then 0.73 eV. That gives a mean electronic permittivity of 5.59 and a static one of 13.2, with the lowest vibration at 85 cm⁻¹. That relaxation, and any run in PBEsol with phonons or Berry phases, count in this record's times, but not in its values.", "The remaining notes are on the crystal's structure and ground state.", "The crystal lies 38 meV per atom above another structure of this formula, one built by analogy with a form of Sr₃WO₆, in space group P1.", "Its opposed Ir moments are equal, as in an antiferromagnet, and it counts as ferrimagnetic only because no symmetry relates their sites.", "Without a U, the gap in r²SCAN of a compound with moments on an open d shell can be several times too narrow."]}, "run_times": {"this_property": ["r²SCAN finite-difference Γ-point phonons with their ground state (20 atoms, 81 k-points, spin-polarised): 9.7 min on 16 vCPUs (Intel Xeon).", "r²SCAN single point with Berry-phase polarisation, 21 runs (20 atoms, 6×6×6 k-mesh, spin-polarised): 31 s to 2.9 min each on 16 vCPUs, summing to 36 min.", "HSE06 single point (20 atoms, 32 k-points, spin-polarised): 90 s on 16 vCPUs (Intel Xeon).", "HSE06 DFPT permittivity and Born charges with their ground state (20 atoms, 32 k-points, further k-points of its own for the field's response, spin-polarised): 8.5 min on 32 vCPUs (Intel Xeon).", "PBEsol+U single point (20 atoms, 32 k-points, spin-polarised): 19 s on 4 vCPUs (AMD EPYC).", "PBEsol+U single point (20 atoms, 128 k-points, spin-polarised): 13 s on 16 vCPUs (AMD EPYC).", "PBEsol+U relaxation (20 atoms, 54 k-points, spin-polarised, 5 steps): 13 s on 16 vCPUs (AMD EPYC).", "PBEsol+U single point with band energies, 2 runs (20 atoms, 128 k-points, spin-polarised): 15 s (bands at 20 k-points) and 21 s (bands at 78 k-points) on 16 vCPUs (AMD EPYC).", "PBEsol+U DFPT Γ-point phonons, permittivity and Born charges with their ground state (20 atoms, 81 k-points, further k-points of its own for the field's response, spin-polarised): 88 s on 16 vCPUs (AMD EPYC).", "Together these used 18 vCPU-hours."]}}